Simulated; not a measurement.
{"formula": "La4MnSi3O13", "space_group": "P6_3", "property": "lattice thermal conductivity", "of": {"temperature_K": 600}, "method": {"name": "the phonons' Boltzmann equation with three-phonon, four-phonon and isotope scattering but none by spins, and wave-like tunnelling between branches, on forces from r²SCAN+U", "program": "The DFT code, phono3py 4.13 and FourPhonon 1.3, with our own scripts for the force constants", "known_error": "In our test of r²SCAN near 300 K on 7 crystals with such strongly damped phonons, it was typically a factor of 1.4 from the measured value, and mostly too low. None of those was a metal or a magnet, or held hydrogen."}, "notes": ["The crystal is taken as perfectly ordered, and any mixing of its elements on one kind of site, as in a solid solution, would usually lower the conductivity, and greatly if their masses differ widely.", "The conductivity is a mean over directions, for the perfect lattice as it is at 0 K, whether or not that survives to this temperature.", "The force constants were fitted to the forces in 48 randomly displaced supercells, with Born charges found by perturbation theory with PBEsol+U, on the crystal as relaxed in that, with a U of 3.9 eV on Mn.", "The forces are those of the ferromagnetic state that was calculated, at 0 K. Heat that the spins carry is left out, and so is their scattering of phonons. That scattering would lower the lattice's part, above all where the spins are disordered. In our test at 300 K, MnF₂, MnO and MnTe, and NiO and Fe₂O₃ with a U, came out at 0.7 to 1.4 times their measured conductivities, but Cr₂O₃ at 3.4 times.", "The strongest bonds set the cubic forces' share, which says little of a loosely held atom.", "The carriers' medians are weighted by the heat that each mode carries, and that of the free path needn't be the product of the other two. These medians follow whichever modes still carry the heat, so more scattering can raise them.", "Branches are counted from the lowest at each wavevector.", "The phonons' mesh has 125 wavevectors, and a listed mode's share of the heat is that of all its equivalent wavevectors together. The modes nearest Γ also stand for the longer waves that the mesh misses, so their shares, and those of the lowest frequencies, depend on the mesh.", "Tunnelling between branches is in the conductivity, and is left out of the shares of the heat and of the medians.", "An element's sites are numbered in the order in which the structure lists them.", "The heat capacity and the diffusivity too are the vibrations' alone.", "Wavevectors q are in the reciprocal axes of the conventional cell.", "The remaining notes are on the crystal's structure and ground state.", "In our tests on oxides of divalent Mn or Ni, the gap in r²SCAN with a U was mostly too narrow, by up to 1.8 eV.", "r²SCAN+U can choose the wrong magnetic order, or give one to a crystal that really has none."], "caution": "Some of these results are doubtful; see the notes after them.", "values": {"conductivity_W_per_m_K": 1.3, "conductivity_by_axis_W_per_m_K": {"a": 1.3, "b": 1.3, "c": 1.3}, "isotopically_pure_conductivity_W_per_m_K": 1.3, "conductivity_in_100_nm_grains_W_per_m_K": 1.2, "conductivity_by_axis_within_one_100_nm_grain_W_per_m_K": {"a": 1.2, "b": 1.2, "c": 1.3}, "frequency_below_which_heat_is_carried_in_100_nm_grains_cm-1": {"50%": 55, "90%": 392}, "percent_of_heat_by_the_lowest_three_branches_in_100_nm_grains": 70, "lattice_thermal_diffusivity_mm2_per_s": 0.47, "isochoric_heat_capacity_MJ_per_m3_K": 2.8, "heat_carriers": {"median_free_path_nm": 8.3, "median_speed_km_per_s": 2.8, "median_lifetime_ps": 2.9, "percent_of_heat_capacity_that_carries_half_the_heat": 0.46}, "frequency_below_which_heat_is_carried_cm-1": {"50%": 53, "90%": 298}, "percent_of_heat_by_frequency_cm-1": {"0 to 100": 80, "100 to 200": 8, "200 to 300": 2, "300 to 400": 1, "400 to 500": 2, "500 to 600": 1, "over 600": 5}, "percent_of_heat_by_branch": {"1": 19, "2": 31, "3": 24, "4": 2, "5": 1, "6": 1, "7 to 126": 22}, "modes_that_carry_the_most_heat": [{"branch": 3, "at": "q = (1/5, 0, 0)", "equivalent_wavevectors": 6, "frequency_cm-1": 47, "speed_km_per_s": 5.5, "lifetime_ps": 4.2, "percent_of_heat": 11.6}, {"branch": 2, "at": "q = (1/5, 0, 1/5)", "equivalent_wavevectors": 12, "frequency_cm-1": 42, "speed_km_per_s": 3.2, "lifetime_ps": 4.4, "percent_of_heat": 8.4}, {"branch": 2, "at": "q = (1/5, 0, 0)", "equivalent_wavevectors": 6, "frequency_cm-1": 26, "speed_km_per_s": 3.1, "lifetime_ps": 9.2, "percent_of_heat": 8.0}, {"branch": 3, "at": "q = (0, 0, 1/5)", "equivalent_wavevectors": 2, "frequency_cm-1": 61, "speed_km_per_s": 6.0, "lifetime_ps": 4.3, "percent_of_heat": 6.5}, {"branch": 1, "at": "q = (1/5, 0, 0)", "equivalent_wavevectors": 6, "frequency_cm-1": 22, "speed_km_per_s": 2.8, "lifetime_ps": 7.5, "percent_of_heat": 5.2}, {"branch": 1, "at": "q = (1/5, 0, 1/5)", "equivalent_wavevectors": 12, "frequency_cm-1": 36, "speed_km_per_s": 2.7, "lifetime_ps": 3.5, "percent_of_heat": 4.8}, {"branch": 2, "at": "q = (1/5, 1/5, 1/5)", "equivalent_wavevectors": 12, "frequency_cm-1": 56, "speed_km_per_s": 3.1, "lifetime_ps": 2.6, "percent_of_heat": 3.7}, {"branch": 3, "at": "q = (1/5, 0, 1/5)", "equivalent_wavevectors": 12, "frequency_cm-1": 70, "speed_km_per_s": 3.7, "lifetime_ps": 1.2, "percent_of_heat": 3.1}], "heat_capacity_weighted_anharmonic_linewidth_percent_of_frequency": 6.0, "cubic_forces_at_classical_thermal_displacements_percent_of_harmonic": 20, "four_phonon_percent_of_heat_carrying_phonons_scattering": 14, "tunnelling_percent_of_conductivity": 52}, "structure": {"cell": {"a": 9.596, "c": 7.036}, "sites": [["La", "2b", "1/3", "2/3", 0], ["La", "6c", 0.0159, 0.2444, 0.2539], ["Mn", "2b", "1/3", "2/3", 0.4968], ["Si", "6c", 0.0291, 0.4046, 0.7565], ["O", "2a", 0, 0, 0.3213], ["O", "6c", 0.0541, 0.2971, 0.594], ["O", "6c", 0.1099, 0.3769, 0.9472], ["O", "6c", 0.1318, 0.597, 0.7152], ["O", "6c", 0.163, 0.6661, 0.2797]], "relaxed_in": "r²SCAN+U (U = 1.7 eV on Mn)", "starting_structure": "a guess, made by putting other elements into another crystal's structure, and relaxing or resizing it with learned potentials"}, "ground_state": {"method": "r²SCAN+U", "program": "dft", "energy_above_hull_meV_per_atom": 0, "magnetic_order": "ferromagnetic", "kind_of_order_is_decided_in_this_method": false}, "notes_on_the_results": {"notes": ["The conductivity would be 10% higher without four-phonon scattering, and unchanged in the relaxation-time approximation.", "Our own correction for the longest sound waves, which phono3py's mesh samples poorly, gives 10% of the conductivity.", "The grains' walls are taken to scatter every phonon. The conductivity in grains includes 0.68 W/(m K) of tunnelling, which was calculated again with the walls' scattering added to the modes' widths. The values by axis within one grain include tunnelling.", "Tunnelling isn't calculated again for the mean values without four-phonon scattering and with one isotope of each element, but is held at 0.68 W/(m K).", "By the fitted force constants, the lowest optical mode at Γ is 74 cm⁻¹, moving the atoms mostly perpendicular to c, with 81% of its kinetic energy on La (77% on La2) and 15% on O; and the lowest mode of the waves that double the cell, at M, is 51 cm⁻¹, moving the atoms mostly along c, with 64% of its kinetic energy on La (49% on La2 and 15% on La1) and 22% on O. A mode can be low because its atoms are heavy, so these shares needn't show which atom is held most loosely.", "At 600 K its phonons are strongly damped. Heat then also shifts their frequencies, which is left out, and can change the value by a third or more.", "A separate calculation of its harmonic spectrum, by frozen waves, found no imaginary mode at its own wavevectors.", "The remaining notes are on the crystal's structure and ground state.", "The magnetic order is undecided, since the lowest states are too close to rank with confidence.", "The gap depends on the order: in r²SCAN+U and on the same k-points, another state, with opposed spins and no net moment, has a gap that is 0.08 eV wider."]}, "run_times": {"this_property": ["Drawing of randomly displaced supercells: 4 s on 4 vCPUs (Intel Xeon).", "r²SCAN+U single point, 52 runs (spin-polarised): from 14 s (126 atoms, 2 k-points) to 3.0 min (210 atoms, 2 k-points) on 16 vCPUs, summing to 54 min.", "PBEsol+U single point (42 atoms, 36 k-points, spin-polarised): 57 s on 4 vCPUs (Intel Xeon).", "PBEsol+U single point (42 atoms, 96 k-points, spin-polarised): 14 s on 16 vCPUs (AMD EPYC).", "PBEsol+U relaxation (42 atoms, 36 k-points, spin-polarised, 6 steps): 20 s on 16 vCPUs (AMD EPYC).", "PBEsol+U single point with band energies, 2 runs (42 atoms, 96 k-points, spin-polarised): 29 s (bands at 24 k-points) and 2.0 min (bands at 48 k-points) on 16 vCPUs.", "PBEsol+U DFPT permittivity and Born charges with their ground state (42 atoms, 36 k-points, further k-points of its own for the field's response, spin-polarised): 1.9 min on 16 vCPUs (Intel Xeon).", "phono3py and FourPhonon, phonon Boltzmann transport with three-phonon scattering and randomly sampled four-phonon processes, after a fit of force constants to given forces (42 atoms, 125 three-phonon q-points): 6.3 min on 16 vCPUs (AMD EPYC).", "Together these used 17 vCPU-hours."]}}